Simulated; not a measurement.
{"material": "amorphous Al₆₁Si₃₉ oxide", "family": "silicate glasses and oxynitrides", "design": {"base": "Si", "second": "Al", "second_percent": 61, "third": null, "third_percent": 0, "fourth": null, "fourth_percent": 0, "nitrogen": 0}, "nominal_atomic_percent": {"Al": 22.63, "O": 62.89, "Si": 14.47}, "method": "One cell of this glass, which learned potentials quenched from the melt and DFT then relaxed. One cell's values scatter about the glass's. Springs kept the hot anions from pairing. So fast a quench leaves more disorder than a real glass has, and the composition may really crystallise or unmix. VASP then calculated the cells in r²SCAN+rVV10 at one k-point, without spin. A cell counts as relaxed if no force is over 0.15 eV/Å. A learned potential proposes how the ions follow a strain or a field, and directions in which it slides are pinned. That can leave one cell's modulus a fifth too high. The moduli are Voigt's averages, an upper bound. Neighbours are counted within 1.32 times the cation's usual distance to its three nearest anions, and their means are over the cations. The mean bond length averages each kind of bond's median. The formation energy is from the elements' crystals and molecules, whose runs had their own cutoff and k-meshes, with no correction. The electrons' responses are plain r²SCAN's. The spectrum is of independent electrons on a finer mesh, with the empty bands raised by HSE06's shift. Tauc's line is fitted where α is 30,000 to 200,000 per cm, and no gap is given where it ends well below the cells' lowest transitions. The index is at 633 nm, from ε∞ in a finite field, with that spectrum's dispersion.", "check_against_measurements": {"summary": "Against measurements on dense films and bulk glasses of oxides and oxynitrides, this method's mean error, and its root-mean-square error in a change, were: density 1% low and 5% (45 cases); Young's modulus 18% low and 21% (29 cases); index 1% high and 3% (34 cases); dielectric constant κ 3% low and 37% (76 cases); Tauc gap 13% low and 23% (31 cases, and 1 with no value). Over amorphous materials of all sorts, they were 1% high and 2% for 50 bond lengths, and 1% high and 13% for 53 coordination numbers. No formation energy or thermal conductivity was compared.", "properties": {"density": {"bar": "met", "least_change_taken_as_resolved": "12%"}, "Young's modulus": {"bar": "missed, with an error in a change of 21% (23% among films), against a bar of 11% and 64% for predicting no change", "least_change_taken_as_resolved": "26%"}, "refractive index": {"bar": "missed, with an error in a change of 4.1% among films, against a bar of 3.5% and 19% for predicting no change", "least_change_taken_as_resolved": "7%"}, "dielectric constant κ": {"bar": "missed, with an error in a change of 37% (45% among films), against a bar of 15% and 90% for predicting no change", "least_change_taken_as_resolved": "57%"}, "Tauc gap": {"bar": "missed, with an error in a change of 23%, against a bar of 9% and 39% for predicting no change", "least_change_taken_as_resolved": "26%"}, "mean bond length": {"bar": "missed, with an error in a change of 2.7% among films, against a bar of 2% and 22% for predicting no change", "least_change_taken_as_resolved": "4%"}, "mean coordination number": {"bar": "missed, with an error in a change of 13% (15% among films), against a bar of 10% and 69% for predicting no change", "least_change_taken_as_resolved": "17%"}}}, "atoms_in_the_cell": {"Al": 22, "O": 61, "Si": 14}, "density_g_per_cm3": 2.929, "youngs_modulus_gpa": 130.331, "mean_coordination": 4.389, "mean_bond_length_angstrom": 1.746, "formation_energy_ev_per_atom": -3.087, "bulk_modulus_gpa": 90.078, "shear_modulus_gpa": 51.766, "failures": [], "structure_from_the_learned_potential": {"cubic_cell_side_angstrom": 10.372, "positions_angstrom": {"Al": [[5.849, 8.902, 3.085], [1.31, 7.496, 2.534], [7.551, 4.559, 2.275], [7.962, 5.602, 4.654], [1.272, 8.224, 5.23], [0.228, 8.555, 8.327], [9.002, 7.687, 2.919], [0.271, 3.39, 9.387], [3.239, 1.847, 9.897], [0.441, 4.591, 4.29], [8.308, 2.748, 4.181], [9.371, 4.349, 6.996], [1.448, 6.13, 7.846], [8.871, 1.337, 6.5], [4.112, 9.657, 5.956], [4.019, 7.289, 7.463], [7.402, 9.352, 0.983], [5.66, 1.126, 4.47], [5.369, 1.23, 1.13], [4.849, 9.4, 9.433], [1.265, 0.582, 6.697], [3.2, 2.32, 2.678]], "O": [[4.178, 7.821, 5.709], [8.562, 5.457, 0.106], [7.554, 8.579, 2.768], [8.667, 3.007, 6.056], [4.439, 7.979, 0.023], [10.156, 1.43, 7.752], [0.915, 4.42, 0.297], [1.819, 4.375, 5.227], [0.013, 8.027, 3.966], [4.105, 2.356, 8.445], [4.844, 7.504, 3.063], [9.563, 5.277, 5.397], [6.636, 9.682, 9.464], [0.709, 10.175, 0.189], [7.795, 8.169, 7.563], [10.348, 0.784, 5.365], [0.787, 7.57, 6.874], [4.279, 9.105, 7.753], [8.006, 7.911, 0.178], [6.041, 4.734, 1.533], [2.227, 9.663, 5.719], [9.638, 1.936, 10.242], [2.34, 7.298, 4.094], [1.501, 2.021, 9.387], [8.906, 3.631, 8.678], [7.267, 4.137, 4.029], [7.984, 5.59, 7.75], [2.22, 1.819, 4.039], [4.083, 5.282, 10.204], [7.389, 1.339, 4.523], [10.097, 7.424, 1.495], [5.275, 9.769, 4.488], [2.639, 7.016, 8.908], [1.994, 9.056, 2.126], [0.765, 5.498, 2.811], [9.302, 9.698, 8.875], [8.432, 2.972, 2.101], [7.038, 6.681, 5.574], [4.253, 3.57, 6.122], [4.881, 1.759, 2.944], [2.992, 5.835, 6.898], [5.586, 6.662, 7.856], [5.845, 9.941, 1.662], [2.353, 6.475, 1.229], [0.569, 4.613, 7.891], [4.425, 2.835, 0.568], [8.53, 0.226, 1.351], [8.361, 6.036, 2.99], [7.613, 0.372, 7.171], [4.163, 5.479, 4.54], [10.165, 2.935, 3.955], [4.653, 1.075, 6.047], [1.249, 9.975, 8.204], [0.334, 0.627, 2.725], [6.342, 4.261, 9.401], [10.32, 7.086, 9.254], [4.271, 0.444, 10.217], [2.493, 1.303, 1.387], [2.741, 3.948, 2.283], [2.265, 1.932, 6.699], [6.847, 1.916, 0.435]], "Si": [[3.281, 4.753, 5.679], [6.995, 6.834, 7.161], [3.804, 2.225, 6.907], [9.279, 6.981, 0.141], [8.366, 1.749, 0.941], [7.84, 4.721, 9.19], [7.758, 9.622, 8.29], [5.243, 4.228, 0.256], [3.445, 6.755, 10.338], [0.274, 0.75, 9.266], [1.411, 0.071, 1.606], [0.662, 1.513, 4.019], [3.963, 7.043, 4.278], [1.709, 4.91, 1.584]]}}, "structure_relaxed_by_dft": {"cubic_cell_side_angstrom": 10.362, "positions_angstrom": {"Al": [[5.832, 8.892, 3.072], [1.3, 7.487, 2.54], [7.557, 4.56, 2.262], [7.944, 5.594, 4.653], [1.267, 8.218, 5.229], [0.247, 8.543, 8.335], [8.988, 7.689, 2.928], [0.274, 3.384, 9.376], [3.236, 1.845, 9.895], [0.436, 4.597, 4.292], [8.298, 2.739, 4.175], [9.359, 4.342, 6.993], [1.447, 6.115, 7.834], [8.874, 1.335, 6.493], [4.104, 9.643, 5.948], [4.016, 7.282, 7.456], [7.392, 9.332, 0.978], [5.653, 1.121, 4.468], [5.363, 1.227, 1.124], [4.848, 9.391, 9.42], [1.269, 0.586, 6.693], [3.208, 2.332, 2.667]], "O": [[4.175, 7.81, 5.702], [8.544, 5.438, 0.127], [7.536, 8.572, 2.764], [8.659, 3.002, 6.05], [4.437, 7.974, 0.021], [10.159, 1.428, 7.74], [0.892, 4.43, 0.297], [1.818, 4.373, 5.217], [0.007, 8.026, 3.971], [4.11, 2.367, 8.45], [4.824, 7.5, 3.041], [9.545, 5.276, 5.398], [6.635, 9.668, 9.454], [0.72, 10.158, 0.189], [7.799, 8.165, 7.548], [10.343, 0.79, 5.357], [0.792, 7.562, 6.872], [4.277, 9.097, 7.743], [7.984, 7.888, 0.174], [6.035, 4.736, 1.538], [2.225, 9.658, 5.708], [9.636, 1.927, 10.227], [2.329, 7.286, 4.093], [1.508, 2.022, 9.384], [8.896, 3.624, 8.675], [7.263, 4.13, 4.015], [7.978, 5.587, 7.752], [2.227, 1.823, 4.027], [4.061, 5.275, 10.195], [7.384, 1.325, 4.507], [10.081, 7.427, 1.501], [5.259, 9.759, 4.477], [2.629, 7.012, 8.899], [1.995, 9.047, 2.143], [0.759, 5.505, 2.814], [9.305, 9.687, 8.874], [8.43, 2.967, 2.091], [7.015, 6.672, 5.569], [4.263, 3.567, 6.119], [4.882, 1.757, 2.942], [2.998, 5.826, 6.896], [5.583, 6.665, 7.866], [5.836, 9.929, 1.65], [2.339, 6.48, 1.228], [0.572, 4.597, 7.882], [4.42, 2.832, 0.582], [8.528, 0.21, 1.339], [8.355, 6.035, 2.991], [7.613, 0.382, 7.169], [4.165, 5.469, 4.53], [10.154, 2.944, 3.947], [4.657, 1.067, 6.047], [1.26, 9.966, 8.198], [0.332, 0.642, 2.714], [6.324, 4.258, 9.394], [10.304, 7.072, 9.251], [4.27, 0.445, 10.199], [2.501, 1.302, 1.385], [2.737, 3.955, 2.272], [2.274, 1.934, 6.691], [6.843, 1.91, 0.429]], "Si": [[3.284, 4.745, 5.671], [6.99, 6.83, 7.16], [3.816, 2.222, 6.909], [9.265, 6.965, 0.149], [8.364, 1.739, 0.937], [7.826, 4.709, 9.187], [7.762, 9.615, 8.282], [5.229, 4.23, 0.264], [3.434, 6.754, 10.331], [0.277, 0.746, 9.26], [1.417, 0.071, 1.61], [0.667, 1.524, 4.011], [3.955, 7.033, 4.266], [1.696, 4.915, 1.582]]}}, "run_times": ["melt and quench on the learned potential PET-MAD-S 1.6, 6 runs (97 atoms): 4,345 to 4,601 s each on 4 vCPUs (Intel Xeon).", "r²SCAN+rVV10 relaxation in VASP, 6 runs (97 atoms): 208 to 385 s each on 16 vCPUs (AMD EPYC, Intel Xeon).", "r²SCAN response to a field in VASP, 4 runs (97 atoms): 440 to 895 s each on 16 vCPUs (AMD EPYC, Intel Xeon).", "r²SCAN response to a field in VASP (again, by damped steps, as the Born charges had missed their sum rule) (97 atoms): 860 s on 16 vCPUs (AMD EPYC).", "r²SCAN+rVV10 force constants in VASP, 4 runs (97 atoms): 402 to 778 s each on 16 vCPUs (AMD EPYC).", "r²SCAN+rVV10 elastic constants in VASP, 6 runs (97 atoms): 532 to 1,003 s each on 16 vCPUs (AMD EPYC, Intel Xeon).", "HSE06 levels in VASP, 4 runs (97 atoms): 113 to 184 s each on 16 vCPUs (AMD EPYC, Intel Xeon).", "r²SCAN optical spectrum in VASP, 4 runs (97 atoms): 339 to 638 s each on 16 vCPUs (AMD EPYC)."]}